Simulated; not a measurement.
{"defect": "N in place of O", "place": "2.0 Å into the amorphous SiO₂ from interface 2, the N face, (000-1), of GaN under SiO₂", "stack": "SiO₂ on the polar faces of GaN", "series": ["N on the O site of amorphous SiO₂ in a stack of SiO₂ on the polar faces of GaN, by its depth at interface 2, the N face, (000-1), of GaN under SiO₂"], "model": "The clean cell has 266 atoms and is 11.5 × 11.5 Å in the plane. It repeats 12 Å of GaN and 13 Å of amorphous SiO₂, with no vacuum. In the plane the GaN has r²SCAN's lattice constant (a = 3.184 Å). The film is one small, fully bonded network of about 2.3 g/cm³, which stands in for the glass. Interface 1 has 12 Ga–O bonds to the film. Interface 2 has seven N–Si and four N–Ga bonds to the film, with four Ga atoms in the film beside it. Both faces' bonding was chosen by counting electrons, to fill every bond and to offset the crystal's polarisation. The cell has one threefold Ga atom and three threefold O atoms. The cell is one of 48 networks that were annealed by switching bonds under a model of springs, with six H atoms on chosen sorts of site. The learned potential PET-MAD relaxed the lowest, and r²SCAN chose among eight for a low energy, a clean gap, a small field in the channel and a usual density. The cell was aged until 47 anneals and pushes with PET-MAD proposed nothing that r²SCAN put 0.01 eV lower. r²SCAN then relaxed its atoms and its period. A real interface has many local structures, and this is only one.", "method": "Plane-wave PAW DFT in our DFT code, with waves that fade out about a cutoff of 510 eV and end at 561, the one k-point (¼, ¼, ¼) and 0.01 eV of Gaussian smearing. The meta-GGA r²SCAN and the screened hybrid HSE06 each relaxed all the atoms, at a fixed lattice. The learned potential PET-MAD, which knows no charge, relaxed 48 starts near this site and proposed 17 forms. Rough neutral single points, and then the relaxed states' orbitals, suggested which charges could be stable with the Fermi level between about -1.0 and 4.8 eV on HSE06's scale below. No charge past ±4 was tried, nor past ±2 in a cell that differs from the clean one only by an O atom or an added H. This case is an exception, as its search went on to +6. r²SCAN relaxed the likeliest forms, and some that were built by rule, with the charge +4, +3, +2, +1, 0 or −1. In each charge that it held, it also relaxed any new form among the lowest two that another learned potential found from those forms and 32 or more distortions. That search had two rounds, whose starts and forms are counted together, repeats included. The second had more and other distortions, and handed up to twice as many forms to r²SCAN. HSE06 relaxed the lowest of them and further starts, with the charge +6, +4, +3, +2, +1, 0 or −1. Each charge's lowest state was then solved again, in every functional, with a free spin and a search for lower electronic states. A charge counts only if it stays at the defect. Its periodic images are removed by this study's own solution of Komsa and Pasquarello's model, with a Gaussian charge and a fitted dipole between layers of calculated permittivity, lined up at the far atoms. As a check, HSE06 relaxed each state again in a cell of twice the area, without that search. A layer's band edges are calculated apart, in the same functional on a k-mesh, and lined up by the potential at its inner atoms. They are the bulk material's, and lack a thin layer's confinement, though a monolayer's are those of the lone sheet. A crystal's have r²SCAN's shift from spin–orbit coupling, which nothing else has, and a glass's lie in the tails of its bands. No energy has vibrations or temperature.", "known_errors": "Against 10 measured levels of dangling bonds at Si and SiC under SiO₂, HSE06 was 0.58 eV off on average (28% of the gap). That failed our check, as it did no better between like cases than predicting no change. On Si its +1/0 levels were on average 0.31 eV too low (28%), and its 0/−1 levels 0.13 eV too high (12%). On SiC those of a C adatom over a second-layer C, which may not be the measured centre, were 2.01 eV too high (62%). On the hollow site, which was tried afterwards, its +1/0 level was 0.43 eV too low (13%), and its 0/−1 level 0.92 eV too high (28%). Against 46 measured levels of main-group defects in bulk crystals, placed in the middle of such stacks' channels, HSE06 gave a value for 43, and was 0.13 eV off on average (7% of the gap). That missed our marks, but beat predicting no change between like cases. Against 24 measured levels of transition metals placed likewise, HSE06 was 0.18 eV off on average (13% of the gap). That passed our check. Against 9 measured levels in insulators, which are less surely assigned, HSE06 gave a value for 7, and was 0.54 eV off on average (8% of the insulator's calculated gap), mostly too low. That missed our marks, but beat predicting no change between like cases. Against 36 measured valence offsets at insulators, HSE06 was 0.73 eV off on average (36% of their size), mostly too low. That missed our marks, but beat predicting no change between like cases. HSE06's isotropic hyperfine couplings were a median of 22% from 9 measured ones. That missed our marks, but beat predicting no change between like cases. This stack's HSE06 barrier for holes from GaN into amorphous SiO₂, at its (0001) face, is 1.16 eV (53%) under the median of 4 laboratories' measurements, which span 1.4 eV. This stack's HSE06 barrier for holes from GaN into amorphous SiO₂, at its (000-1) face, is 1.60 eV (60%) under the median of 2 laboratories' measurements, which span 1.1 eV. This stack's HSE06 barrier for electrons from GaN into amorphous SiO₂, at its (0001) face, is 0.31 eV (11%) over one laboratory's measurement. This stack's HSE06 barrier for electrons from GaN into amorphous SiO₂, at its (000-1) face, is 1.10 eV (52%) over one laboratory's measurement. A 4×4 k-mesh moved r²SCAN's formation energies of seven defects by up to 0.03 eV (about 1%) in a stack on Si that is 12 Å wide, and a Si vacancy's by 0.18 eV (about 5%) in one of 11 Å. The search for forms had one round unless the method says two, and it can miss a lower one, above all in a glass. After one round, a harder search put some charge over 0.1 eV lower in r²SCAN in 18 of 70 random defects, by 0.55 eV on average (19% of those formation energies) and up to 1.3. After two, a third round did so in 8 of 50 others, by 0.47 eV on average (23% of those formation energies) and up to 1.0. A state with fewer than two unpaired electrons had our DFT code's light search for lower electronic states, and its standard one lowered none of 180 such states. In 139 defects, VASP's r²SCAN levels on the same structures differed by 0.02 eV on average (0.8% of the first layer's HSE06 gap).", "notes": ["The defect may have further levels in its own layer's wider gap, since a charge whose orbital lies in the bands of GaN can't be kept on it here."], "conventions": "Edges, levels and orbitals count from each functional's own valence edge of GaN, where that layer comes nearest to the defect. A formation energy has the Fermi level there, and exchanges atoms with N₂ molecules and O₂ molecules. Atoms keep their numbers in the clean stack. The near atoms' places count from the defect's centre, with z across the layers. Each is at its periodic image nearest that, so a bond may cross the cell's edge. An IAO charge is an atom's charge in our DFT code's intrinsic atomic orbitals. A distortion includes any shift of whole layers against each other, which so small a cell can exaggerate.", "the_site_in_the_clean_stack_in_HSE06": {"atoms": [{"atom": "O160", "bonds_angstrom": ["Si 1.554", "Ga 1.783"], "bond_angles_degrees": [142.3], "iao_charge": -0.87}]}, "band_edges_eV": {"HSE06": {"GaN": {"valence": 0.0, "conduction": 3.21}, "amorphous SiO₂": {"valence": -1.04, "conduction": 6.43}}, "HISS": {"GaN": {"valence": 0.0, "conduction": 4.06}, "amorphous SiO₂": {"valence": -1.29, "conduction": 7.25}}, "TASK": {"GaN": {"valence": 0.0, "conduction": 3.11}, "amorphous SiO₂": {"valence": -0.88, "conduction": 7.62}}, "r²SCAN": {"GaN": {"valence": 0.0, "conduction": 2.36}, "amorphous SiO₂": {"valence": -0.76, "conduction": 5.61}}, "G₀W₀ from HSE06, in the bulk crystal, on HSE06's scale, with no like correction to the defect's levels": {"known_error": "G₀W₀'s edges aren't shown to be better than the hybrids'. It has no vertex terms or vibrations, its gap of Si is 1.41 eV, or 26% over the 1.12 measured at room temperature, and a start from r²SCAN made seven crystals' gaps 6 to 15% narrower.", "GaN": {"valence": -0.8, "conduction": 3.11}}}, "lowest held charges as the Fermi level rises through the gap of GaN": {"HSE06": ["+2", "+1", "0", "−1"], "HISS": ["+2", "+1", "0", "−1"], "TASK": ["+2", "+1", "0", "−1"], "r²SCAN": ["+2", "+1", "0", "−1"]}, "charge_transition_levels": [{"charges": "+2/+1", "eV": {"HSE06": 0.72, "HISS": 1.03, "TASK": 0.19, "r²SCAN": 0.16}, "against GaN": {"in the gap": ["HSE06", "HISS", "TASK", "r²SCAN"]}, "in_HSE06": {"both_charges_can_be_the_lowest": true, "mass_weighted_distortion_angstrom_root_u": 2.6, "from the edges of GaN, eV": {"over_valence": 0.72, "under_conduction": 2.49}, "from the edges of amorphous SiO₂, eV": {"over_valence": 1.77, "under_conduction": 5.7}, "at the fixed atoms of charge +2": {"vertical_level_eV": 2.01, "relaxation_energy_eV": 1.29}, "at the fixed atoms of charge +1": {"vertical_level_eV": -0.17}, "eV in a cell of twice the area": 0.78}}, {"charges": "+1/0", "eV": {"HSE06": 1.51, "HISS": 1.65, "TASK": 0.69, "r²SCAN": 0.73}, "against GaN": {"in the gap": ["HSE06", "HISS", "TASK", "r²SCAN"]}, "in_HSE06": {"both_charges_can_be_the_lowest": true, "mass_weighted_distortion_angstrom_root_u": 6.1, "note": "The two charges differ in their bonds, so the distortion and any relaxation energy include that rebonding, which may have a barrier.", "from the edges of GaN, eV": {"over_valence": 1.51, "under_conduction": 1.7}, "from the edges of amorphous SiO₂, eV": {"over_valence": 2.56, "under_conduction": 4.92}, "at the fixed atoms of charge 0": {"vertical_level_eV": -0.13, "relaxation_energy_eV": 1.65}, "eV in a cell of twice the area": 1.53}}, {"charges": "0/−1", "eV": {"HSE06": 1.97, "HISS": 2.28, "TASK": 1.62, "r²SCAN": 1.51}, "against GaN": {"in the gap": ["HSE06", "HISS", "TASK", "r²SCAN"]}, "in_HSE06": {"both_charges_can_be_the_lowest": true, "mass_weighted_distortion_angstrom_root_u": 13.6, "note": "The two charges differ in their bonds, so the distortion and any relaxation energy include that rebonding, which may have a barrier.", "from the edges of GaN, eV": {"over_valence": 1.97, "under_conduction": 1.24}, "from the edges of amorphous SiO₂, eV": {"over_valence": 3.01, "under_conduction": 4.46}, "at the fixed atoms of charge 0": {"vertical_level_eV": 3.99, "relaxation_energy_eV": 2.02}, "at the fixed atoms of charge −1": {"relaxation_energy_eV": 1.07}, "eV in a cell of twice the area": 2.05}}], "U = E(q+1) + E(q−1) − 2E(q), in eV, by q": {"+1": {"HSE06": 0.79, "HISS": 0.63, "TASK": 0.5, "r²SCAN": 0.57}, "0": {"HSE06": 0.45, "HISS": 0.62, "TASK": 0.93, "r²SCAN": 0.79}}, "charge_states": [{"charge": "+2", "formation_energy_eV": {"HSE06": 2.82, "HISS": 2.53, "r²SCAN": 4.07}, "in_HSE06": {"net_spin_moment_mu_B": 1, "atoms": [{"atom": "N267", "bonds_angstrom": {"O255": 1.33, "Si206": 1.758, "Ga157": 1.985}, "bond_angles_degrees": [104.7, 113.0, 131.1], "iao_charge": -0.29}, {"atom": "O255", "bonds_angstrom": {"N267": 1.33, "Si208": 1.721}, "bond_angles_degrees": [112.3], "iao_charge": -0.38, "iao_charge_in_the_clean_stack": -0.91}, {"atom": "Si192", "bonds_angstrom": {"O253": 1.588, "O251": 1.631, "O172": 1.712, "N13": 1.785}, "bond_angles_degrees": [91.8, 109.4, 110.5, 111.6, 113.8, 117.6], "iao_charge": 1.72, "iao_charge_in_the_clean_stack": 1.73}], "new_bonds_angstrom": {"Ga157–N267": 1.99, "O172–Si192": 1.71, "Si206–N267": 1.76, "O255–N267": 1.33}, "broken_bonds_angstrom": {"Si192–O255": 2.89}, "largest_move_of_a_host_atom_angstrom": {"within 5 Å": 0.92, "beyond": 0.16}, "hirshfeld_spins": {"N267": 0.57, "O255": 0.28}, "hyperfine_couplings_MHz": [{"atom": "O255", "isotope": "O-17", "isotropic": -50.5, "principal_values": [-153.8, -0.2, 2.4]}, {"atom": "N267", "isotope": "N-14", "isotropic": 45.2, "principal_values": [9.9, 11.4, 114.5]}, {"atom": "Ga157", "isotope": "Ga-69", "isotropic": -59.4, "principal_values": [-63.6, -58.7, -55.8]}, {"atom": "Si206", "isotope": "Si-29", "isotropic": 22.3, "principal_values": [17.9, 23.5, 25.3]}], "localised_orbitals": [{"eV": 1.31, "spin": "down", "filling": 0.0, "share_on_the_near_atoms": 0.96, "largest_shares": {"N267": 0.55, "O255": 0.25}}], "included_correction_for_periodic_images_eV": 0.57, "near_atoms_angstrom": {"N267": [0.47, 0.1, 0.36], "Si206": [0.01, -1.47, 0.99], "O255": [1.8, 0.07, 0.31], "Ga157": [-0.25, 1.91, 0.72], "O249": [-2.4, 0.14, -0.58], "O246": [-1.47, -1.93, 0.62], "O251": [1.21, -2.42, 0.47], "O158": [-0.89, 2.62, -0.78], "N11": [0.12, -1.27, 2.7], "O159": [1.46, 2.59, 0.77], "Si208": [2.51, 1.45, 1.05], "N12": [-0.73, 1.84, 2.65], "Si179": [-3.45, -0.17, 0.66], "Ga24": [-1.25, 0.07, 3.29], "Si183": [-2.85, 0.53, -2.14], "O236": [-1.69, 1.14, -3.1], "Si192": [2.8, -2.6, 0.8], "O253": [3.83, -2.0, -0.25], "N13": [3.14, -2.14, 2.49], "O172": [2.7, -4.29, 0.61]}}, "change of HSE06's formation energy in a cell of twice the area, eV": -0.07, "higher_forms_without_the_electronic_search": {"r²SCAN": [{"eV_higher": 0.35, "net_spin_moment_mu_B": 1, "new_bonds_angstrom": {"N12–N267": 1.4, "Ga157–O255": 2.1, "Ga157–N267": 1.88, "O172–Si192": 1.71, "Si206–O255": 1.69}, "broken_bonds_angstrom": {"N12–Ga157": 2.86, "Si192–O255": 3.38}}, {"eV_higher": 0.47, "net_spin_moment_mu_B": 1, "new_bonds_angstrom": {"Ga157–N267": 1.99, "O170–Si206": 1.95, "O172–Si192": 1.74, "Si179–O246": 2.03, "Si206–N267": 1.83, "O255–N267": 1.35}, "broken_bonds_angstrom": {"Si192–O255": 2.98}}, {"eV_higher": 0.81, "net_spin_moment_mu_B": 1, "new_bonds_angstrom": {"Ga157–O236": 2.08, "Ga157–O249": 1.98, "Ga157–N267": 1.82, "O159–N267": 1.44, "O172–Si192": 2.12, "Si206–N267": 1.73}, "broken_bonds_angstrom": {"N12–Ga157": 4.22, "Ga157–O159": 2.52}}]}}, {"charge": "+1", "formation_energy_eV": {"HSE06": 3.54, "HISS": 3.56, "r²SCAN": 4.23}, "in_HSE06": {"net_spin_moment_mu_B": 0, "atoms": [{"atom": "N267", "bonds_angstrom": {"O255": 1.478, "Si206": 1.681, "Ga157": 1.896}, "bond_angles_degrees": [97.9, 110.0, 125.3], "iao_charge": -0.6}, {"atom": "Si192", "bonds_angstrom": {"O253": 1.594, "O251": 1.627, "O172": 1.729, "N13": 1.791}, "bond_angles_degrees": [89.9, 106.4, 110.2, 110.7, 113.9, 122.3], "iao_charge": 1.72, "iao_charge_in_the_clean_stack": 1.73}, {"atom": "O255", "bonds_angstrom": {"N267": 1.478, "Si208": 1.651}, "bond_angles_degrees": [112.4], "iao_charge": -0.57, "iao_charge_in_the_clean_stack": -0.91}], "new_bonds_angstrom": {"Ga157–N267": 1.9, "O172–Si192": 1.73, "Si206–N267": 1.68, "O255–N267": 1.48}, "broken_bonds_angstrom": {"Si192–O255": 2.7}, "largest_move_of_a_host_atom_angstrom": {"within 5 Å": 0.76, "beyond": 0.13}, "localised_orbitals": [{"eV": 0.08, "spin": "both", "filling": 1.0, "share_on_the_near_atoms": 0.95, "largest_shares": {"N267": 0.53, "O255": 0.24}}], "included_correction_for_periodic_images_eV": 0.14, "near_atoms_angstrom": {"N267": [0.43, 0.03, 0.17], "Si206": [0.01, -1.39, 0.96], "Ga157": [-0.21, 1.76, 0.62], "O255": [1.89, -0.04, 0.39], "O249": [-2.41, 0.12, -0.59], "O246": [-1.48, -1.92, 0.66], "O251": [1.16, -2.49, 0.53], "O158": [-0.91, 2.63, -0.77], "N11": [0.11, -1.28, 2.72], "O159": [1.47, 2.52, 0.8], "Si208": [2.49, 1.34, 1.06], "N12": [-0.74, 1.83, 2.63], "Ga24": [-1.23, 0.08, 3.28], "Si179": [-3.45, -0.17, 0.67], "Si183": [-2.84, 0.51, -2.14], "O236": [-1.7, 1.14, -3.1], "Si192": [2.76, -2.56, 0.8], "O253": [3.83, -2.03, -0.25], "N13": [3.14, -2.13, 2.5], "O172": [2.71, -4.28, 0.62]}}, "change of HSE06's formation energy in a cell of twice the area, eV": -0.01, "higher_forms_without_the_electronic_search": {"r²SCAN": [{"eV_higher": 0.3, "net_spin_moment_mu_B": 0, "new_bonds_angstrom": {"Ga157–N267": 1.91, "Si206–N267": 1.74, "O249–N267": 1.53}}, {"eV_higher": 0.67, "net_spin_moment_mu_B": 0, "new_bonds_angstrom": {"Ga157–O249": 2.29, "Ga157–N267": 1.85, "O159–N267": 1.49, "O172–Si192": 1.95, "Si206–N267": 1.7}}, {"eV_higher": 0.68, "net_spin_moment_mu_B": 2, "new_bonds_angstrom": {"Ga157–N267": 1.92, "Si206–N267": 1.74}}]}}, {"charge": "0", "formation_energy_eV": {"HSE06": 5.06, "HISS": 5.21, "r²SCAN": 4.96}, "in_HSE06": {"net_spin_moment_mu_B": 1, "atoms": [{"atom": "N267", "bonds_angstrom": {"Si206": 1.667, "Ga157": 1.844}, "bond_angles_degrees": [127.1], "iao_charge": -0.7}], "new_bonds_angstrom": {"Ga157–N267": 1.84, "Si206–N267": 1.67}, "largest_move_of_a_host_atom_angstrom": {"within 5 Å": 0.14, "beyond": 0.06}, "hirshfeld_spins": {"N267": 0.76}, "hyperfine_couplings_MHz": [{"atom": "Ga157", "isotope": "Ga-69", "isotropic": -138.1, "principal_values": [-143.3, -141.2, -129.8]}, {"atom": "N267", "isotope": "N-14", "isotropic": 26.3, "principal_values": [-15.7, -14.0, 108.7]}, {"atom": "O255", "isotope": "O-17", "isotropic": -30.8, "principal_values": [-46.1, -23.1, -23.0]}, {"atom": "O249", "isotope": "O-17", "isotropic": -33.8, "principal_values": [-45.5, -27.9, -27.8]}], "localised_orbitals": [{"eV": -0.42, "spin": "up", "filling": 1.0, "share_on_the_near_atoms": 0.41, "largest_shares": {"N267": 0.2, "O171": 0.07, "O158": 0.07, "H156": 0.04}}, {"eV": -0.25, "spin": "up", "filling": 1.0, "share_on_the_near_atoms": 0.66, "largest_shares": {"N267": 0.42, "N12": 0.08}}, {"eV": 0.15, "spin": "down", "filling": 1.0, "share_on_the_near_atoms": 0.91, "largest_shares": {"N267": 0.65}}, {"eV": 3.88, "spin": "down", "filling": 0.0, "share_on_the_near_atoms": 0.82, "largest_shares": {"N267": 0.58}}], "included_correction_for_periodic_images_eV": 0.0, "near_atoms_angstrom": {"N267": [0.0, 0.0, 0.0], "Si206": [-0.03, -1.38, 0.94], "Ga157": [-0.18, 1.74, 0.57], "O255": [2.41, -0.28, 0.72], "O249": [-2.48, 0.06, -0.61], "O246": [-1.53, -1.97, 0.71], "O251": [1.2, -2.41, 0.58], "O159": [1.55, 2.32, 0.72], "O158": [-0.86, 2.67, -0.81], "N11": [0.12, -1.23, 2.72], "Si208": [2.64, 1.25, 1.15], "N12": [-0.71, 1.86, 2.64], "Si192": [2.73, -1.86, 0.84], "Ga24": [-1.22, 0.1, 3.27], "Si179": [-3.46, -0.21, 0.69], "Si183": [-2.87, 0.48, -2.15], "O236": [-1.72, 1.13, -3.11]}}, "change of HSE06's formation energy in a cell of twice the area, eV": 0.0, "higher_forms_without_the_electronic_search": {"HSE06": [{"eV_higher": 0.15, "net_spin_moment_mu_B": 1, "new_bonds_angstrom": {"Ga157–N267": 1.8, "Si206–N267": 1.69}, "broken_bonds_angstrom": {"N12–Ga157": 3.21}}], "r²SCAN": [{"eV_higher": 0.15, "net_spin_moment_mu_B": 1, "new_bonds_angstrom": {"Ga157–N267": 1.8, "Si206–N267": 1.69}, "broken_bonds_angstrom": {"N12–Ga157": 3.14}}, {"eV_higher": 0.34, "net_spin_moment_mu_B": 1, "new_bonds_angstrom": {"Ga157–N267": 1.87, "Si179–N267": 1.77, "Si206–N267": 1.69}, "broken_bonds_angstrom": {"N6–Si179": 2.94}}, {"eV_higher": 0.46, "net_spin_moment_mu_B": 1, "new_bonds_angstrom": {"Ga157–N267": 1.87, "O170–Si206": 1.92, "Si179–O246": 1.85, "Si206–N267": 1.7}}]}}, {"charge": "−1", "formation_energy_eV": {"HSE06": 7.02, "HISS": 7.49, "r²SCAN": 6.47}, "in_HSE06": {"net_spin_moment_mu_B": 0, "atoms": [{"atom": "N267", "bonds_angstrom": {"Si206": 1.664, "Si179": 1.791, "Ga157": 1.841}, "bond_angles_degrees": [115.4, 115.8, 128.8], "iao_charge": -1.07}, {"atom": "N6", "bonds_angstrom": {"Ga22": 1.843, "Ga21": 1.849, "Ga24": 1.85}, "bond_angles_degrees": [113.9, 114.0, 116.9], "iao_charge": -0.93, "iao_charge_in_the_clean_stack": -0.87}, {"atom": "Si179", "bonds_angstrom": {"O249": 1.629, "O164": 1.643, "O216": 1.657, "N267": 1.791}, "bond_angles_degrees": [94.8, 100.9, 104.4, 105.1, 106.9, 141.2], "iao_charge": 1.73, "iao_charge_in_the_clean_stack": 1.71}], "new_bonds_angstrom": {"Ga157–N267": 1.84, "Si179–N267": 1.79, "Si206–N267": 1.66}, "broken_bonds_angstrom": {"N6–Si179": 2.74}, "largest_move_of_a_host_atom_angstrom": {"within 5 Å": 0.84, "beyond": 0.66}, "localised_orbitals": [{"eV": 0.76, "spin": "both", "filling": 1.0, "share_on_the_near_atoms": 0.84, "largest_shares": {"N267": 0.37, "N6": 0.11, "O249": 0.1, "O164": 0.07}}, {"eV": 1.24, "spin": "both", "filling": 1.0, "share_on_the_near_atoms": 0.79, "largest_shares": {"N6": 0.47, "N267": 0.18}}], "included_correction_for_periodic_images_eV": 0.1, "near_atoms_angstrom": {"N267": [-1.01, -0.04, 0.74], "Si206": [-0.18, -1.44, 1.08], "Ga157": [-0.39, 1.69, 0.76], "O255": [2.28, -0.24, 0.71], "O251": [1.13, -2.33, 0.53], "O159": [1.36, 2.21, 0.75], "Si179": [-2.72, -0.26, 0.27], "O249": [-2.43, -0.28, -1.33], "O158": [-0.96, 2.55, -0.73], "O246": [-1.43, -2.37, 0.63], "Si208": [2.55, 1.27, 1.16], "N11": [0.16, -1.33, 2.83], "Si192": [2.68, -1.81, 0.81], "N12": [-0.68, 1.88, 2.82], "Ga24": [-1.17, 0.07, 3.35], "O216": [-3.33, 1.24, 0.63], "Si183": [-3.02, 0.46, -2.59], "O236": [-1.92, 1.33, -3.38], "N6": [-2.9, -0.47, 2.99], "O164": [-3.98, -1.29, 0.47], "Ga21": [-3.35, -2.2, 3.47], "Ga22": [-4.18, 0.78, 3.42]}}, "change of HSE06's formation energy in a cell of twice the area, eV": 0.09, "higher_forms_without_the_electronic_search": {"r²SCAN": [{"eV_higher": 0.69, "net_spin_moment_mu_B": 0, "new_bonds_angstrom": {"Ga19–O159": 2.26, "Ga157–N267": 1.84, "Si206–N267": 1.65, "Si208–N267": 1.88}}, {"eV_higher": 0.76, "net_spin_moment_mu_B": 0, "new_bonds_angstrom": {"N6–Ga51": 2.26, "Ga157–N267": 1.78, "Ga169–O251": 2.18, "O170–Si206": 1.79, "Si179–O246": 1.64, "Si206–N267": 1.6}, "broken_bonds_angstrom": {"N6–Si179": 3.38, "N12–Ga157": 2.4, "Ga136–O153": 2.84, "Si206–O246": 2.69}}, {"eV_higher": 0.81, "net_spin_moment_mu_B": 0, "new_bonds_angstrom": {"Ga157–N267": 1.72, "Si206–N267": 1.6}, "broken_bonds_angstrom": {"N12–Ga157": 3.45}}]}}], "to_add_to_HSE06's_formation_energies_eV": {"with N from GaN that is in equilibrium with the element Ga": 1.12, "with O from amorphous SiO₂ that is in equilibrium with the element Si": -4.29}, "charges_tried_and_not_held": {"HSE06": {"+6": "the charge or a change of bonds went elsewhere in the stack", "+4": "an electron lay in the stack's own empty states, wholly or in part", "+3": "a hole lay in the stack's own filled states, wholly or in part"}, "r²SCAN": {"+4": "the charge or a change of bonds went elsewhere in the stack"}}, "agreement_of_the_functionals": {"formation_energies_of_one_sign": "4 of 4"}, "run_times": ["r²SCAN relaxation in our DFT code, 10 runs (266 atoms): 59 to 513 s each on 16 vCPUs (AMD EPYC, Intel Xeon).", "search of the defect's forms with the learned potential PET-MAD, 2 runs (266 atoms): 203 to 316 s each on 16 vCPUs (AMD EPYC).", "r²SCAN single point with a search for lower states in our DFT code (266 atoms): 203 s on 16 vCPUs (AMD EPYC).", "r²SCAN rough single points on the proposed forms in our DFT code, 5 runs (266 atoms): 49 to 239 s each on 16 vCPUs (AMD EPYC 9755).", "r²SCAN relaxation in our DFT code, 27 runs (266 atoms): 12 to 43 s each on one H100.", "relaxations with a learned potential, and not DFT, 10 runs (266 atoms): 4 to 20 s each on one shared H100.", "r²SCAN single point with a search for lower states in our DFT code, 7 runs (266 atoms): 12 to 42 s each on one H100.", "HSE06 relaxation in our DFT code (266 atoms): 371 s on 16 vCPUs (AMD EPYC).", "HSE06 single point with a search for lower states in our DFT code (266 atoms): 41 s on one H200.", "HSE06 relaxation in our DFT code, 12 runs (266 to 532 atoms): 17 to 99 s each on one H100.", "HSE06 single point with a search for lower states in our DFT code, 10 runs (266 atoms): 39 to 128 s each on one H100.", "HISS single point with a search for lower states in our DFT code, 4 runs (266 atoms): 54 to 60 s each on one H100.", "HISS single point with a search for lower states in our DFT code (266 atoms): 93 s on one H200.", "TASK single point with a search for lower states in our DFT code, 4 runs (266 atoms): 13 to 16 s each on one H100.", "TASK single point with a search for lower states in our DFT code (266 atoms): 142 s on 16 vCPUs (AMD EPYC).", "HSE06 relaxation in our DFT code (532 atoms): 36 s on one H200."]}